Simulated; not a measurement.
{"formula": "Pr2Cu2O5", "space_group": "Pbam", "property": "lattice thermal conductivity", "of": {"temperature_K": 300}, "method": {"name": "the phonons' Boltzmann equation with three-phonon, four-phonon and isotope scattering but none by spins, and wave-like tunnelling between branches, on forces from r²SCAN", "program": "Our DFT code, phono3py 4.13 and FourPhonon 1.3, with our own scripts for the force constants", "known_error": "In our test of r²SCAN near 300 K on 7 crystals with such strongly damped phonons, it was typically a factor of 1.4 from the measured value, and mostly too low. None of those was a metal or a magnet, or held hydrogen."}, "notes": ["The crystal is taken as perfectly ordered, and any mixing of its elements on one kind of site, as in a solid solution, would usually lower the conductivity, and greatly if their masses differ widely.", "The conductivity is a mean over directions, for the perfect lattice as it is at 0 K, whether or not that survives to this temperature.", "The force constants were fitted to the forces in 40 randomly displaced supercells, with Born charges found by perturbation theory in our DFT code with PBEsol+U, on the crystal as relaxed in that, with a U of 7 eV on Cu.", "The forces are those of the antiferromagnetic state that was calculated, at 0 K. Heat that the spins carry is left out, and so is their scattering of phonons. That scattering would lower the lattice's part, above all where the spins are disordered. In our test at 300 K, MnF₂, MnO and MnTe, and NiO and Fe₂O₃ with a U, came out at 0.7 to 1.4 times their measured conductivities, but Cr₂O₃ at 3.4 times.", "The strongest bonds set the cubic forces' share, which says little of a loosely held atom.", "The carriers' medians are weighted by the heat that each mode carries, and that of the free path needn't be the product of the other two. These medians follow whichever modes still carry the heat, so more scattering can raise them.", "Branches are counted from the lowest at each wavevector.", "The phonons' mesh has 385 wavevectors, and a listed mode's share of the heat is that of all its equivalent wavevectors together. The modes nearest Γ also stand for the longer waves that the mesh misses, so their shares, and those of the lowest frequencies, depend on the mesh.", "Tunnelling between branches is in the conductivity, and is left out of the shares of the heat and of the medians.", "The 4f levels of Pr, which scatter phonons and hold heat in a real crystal, are left out.", "An element's sites are numbered in the order in which the structure lists them.", "The heat capacity and the diffusivity too are the vibrations' alone.", "Wavevectors q are in the reciprocal axes of the conventional cell.", "Our tests of these vibrations against measurement had no crystal with a partly filled 4f shell in the core.", "The remaining notes are on the crystal's structure and ground state.", "Pr is calculated as trivalent, with its 4f electrons held in the core, so their moment and levels are left out. Its PAW file is pslibrary's, regenerated with an added f projector that was set by agreement with VASP.", "Pr's filled 4f level can really lie above the anions' bands, and narrow the gap greatly.", "r²SCAN can choose the wrong magnetic order, or give one to a crystal that really has none."], "caution": "Some of these results are doubtful; see the notes after them.", "values": {"conductivity_W_per_m_K": 2.7, "conductivity_by_axis_W_per_m_K": {"a": 2.3, "b": 2.1, "c": 3.7}, "isotopically_pure_conductivity_W_per_m_K": 2.7, "conductivity_in_100_nm_grains_W_per_m_K": 2.3, "conductivity_by_axis_within_one_100_nm_grain_W_per_m_K": {"a": 1.9, "b": 1.8, "c": 3.3}, "frequency_below_which_heat_is_carried_in_100_nm_grains_cm-1": {"50%": 76, "90%": 306}, "percent_of_heat_by_the_lowest_three_branches_in_100_nm_grains": 47, "lattice_thermal_diffusivity_mm2_per_s": 0.96, "isochoric_heat_capacity_MJ_per_m3_K": 2.84, "heat_carriers": {"median_free_path_nm": 7.1, "median_speed_km_per_s": 2.6, "median_lifetime_ps": 2.9, "percent_of_heat_capacity_that_carries_half_the_heat": 1.4}, "frequency_below_which_heat_is_carried_cm-1": {"50%": 63, "90%": 289}, "percent_of_heat_by_frequency_cm-1": {"0 to 50": 37, "50 to 100": 29, "100 to 150": 10, "150 to 200": 6, "200 to 250": 6, "250 to 300": 4, "300 to 350": 3, "350 to 400": 1, "400 to 450": 1, "over 450": 4}, "percent_of_heat_by_branch": {"1": 19, "2": 22, "3": 15, "4": 6, "5": 3, "6": 2, "7 to 54": 34}, "modes_that_carry_the_most_heat": [{"branch": 2, "at": "q = (0, 0, 1/11)", "equivalent_wavevectors": 2, "frequency_cm-1": 26, "speed_km_per_s": 3.2, "lifetime_ps": 29, "percent_of_heat": 2.6}, {"branch": 3, "at": "q = (1/7, 0, 0)", "equivalent_wavevectors": 2, "frequency_cm-1": 35, "speed_km_per_s": 3.9, "lifetime_ps": 18, "percent_of_heat": 2.4}, {"branch": 1, "at": "q = (0, 0, 1/11)", "equivalent_wavevectors": 2, "frequency_cm-1": 23, "speed_km_per_s": 2.9, "lifetime_ps": 33, "percent_of_heat": 2.4}, {"branch": 1, "at": "q = (1/7, 0, 0)", "equivalent_wavevectors": 2, "frequency_cm-1": 27, "speed_km_per_s": 3.2, "lifetime_ps": 24, "percent_of_heat": 2.3}, {"branch": 3, "at": "q = (1/7, 1/5, 0)", "equivalent_wavevectors": 4, "frequency_cm-1": 56, "speed_km_per_s": 5.0, "lifetime_ps": 6.2, "percent_of_heat": 2.2}, {"branch": 2, "at": "q = (1/7, 0, 0)", "equivalent_wavevectors": 2, "frequency_cm-1": 28, "speed_km_per_s": 3.2, "lifetime_ps": 23, "percent_of_heat": 2.2}, {"branch": 2, "at": "q = (0, 1/5, 0)", "equivalent_wavevectors": 2, "frequency_cm-1": 21, "speed_km_per_s": 3.2, "lifetime_ps": 32, "percent_of_heat": 2.1}, {"branch": 2, "at": "q = (1/7, 1/5, 0)", "equivalent_wavevectors": 4, "frequency_cm-1": 33, "speed_km_per_s": 3.0, "lifetime_ps": 15, "percent_of_heat": 2.0}], "heat_capacity_weighted_anharmonic_linewidth_percent_of_frequency": 4.5, "cubic_forces_at_classical_thermal_displacements_percent_of_harmonic": 16, "four_phonon_percent_of_heat_carrying_phonons_scattering": 9, "tunnelling_percent_of_conductivity": 19}, "structure": {"cell": {"a": 5.634, "b": 10.236, "c": 3.8}, "sites": [["Pr", "4g", 0.1595, 0.147, 0], ["Cu", "4h", 0.1944, 0.4026, 0.5], ["O", "2b", 0, 0, 0.5], ["O", "4g", 0.2215, 0.399, 0], ["O", "4h", 0.0791, 0.7095, 0.5]], "relaxed_in": "r²SCAN", "starting_structure": "a calculated one from the Materials Project"}, "ground_state": {"method": "r²SCAN", "program": "our DFT code", "energy_above_hull_meV_per_atom": 15, "magnetic_order_without_4f_moments": "antiferromagnetic"}, "notes_on_the_results": {"notes": ["The conductivity would be 9% higher without four-phonon scattering, and unchanged in the relaxation-time approximation.", "Our own correction for the longest sound waves, which phono3py's mesh samples poorly, gives 11% of the conductivity.", "The grains' walls are taken to scatter every phonon. The conductivity in grains includes 0.52 W/(m K) of tunnelling, which was calculated again with the walls' scattering added to the modes' widths. The values by axis within one grain include tunnelling.", "Tunnelling isn't calculated again for the mean values without four-phonon scattering and with one isotope of each element, but is held at 0.52 W/(m K).", "By the fitted force constants, the lowest optical mode at Γ is 67 cm⁻¹, moving the atoms mostly along c, with 84% of its kinetic energy on Pr; and the lowest mode of the waves that double the cell, at q = (1/2, 0, 1/2), is 35 cm⁻¹, with 76% of its kinetic energy on Pr and 24% on O (16% on O2). Under 40 cm⁻¹ the fit can be off by tens of cm⁻¹, and can hide a weak instability. A mode can be low because its atoms are heavy, so these shares needn't show which atom is held most loosely.", "At 300 K its phonons are strongly damped. Heat then also shifts their frequencies, which is left out, and can change the value by a third or more.", "A separate calculation of its harmonic spectrum, by frozen waves, found no imaginary mode at its own wavevectors.", "The remaining notes are on the crystal's structure and ground state.", "Without a U, the gap in r²SCAN of a compound with moments on an open d shell can be several times too narrow."]}, "run_times": {"this_property": ["Drawing of randomly displaced supercells: 3 s on 4 vCPUs (AMD EPYC).", "Our DFT code, r²SCAN single point, 44 runs (spin-polarised): from 51 s (144 atoms, 4 k-points) to 4.2 min (180 atoms, 9 k-points) on 16 vCPUs (AMD EPYC), summing to 87 min.", "Our DFT code, PBEsol+U single point, 2 runs (36 atoms, 24 k-points, spin-polarised): 27 to 33 s each on 4 vCPUs (AMD EPYC).", "Our DFT code, PBEsol+U single point (36 atoms, 90 k-points, spin-polarised): 35 s on 16 vCPUs (AMD EPYC).", "Our DFT code, PBEsol+U search for the lowest filling of the orbitals (36 atoms, 8 k-points, spin-polarised, light settings): 13 s on 4 vCPUs (AMD EPYC).", "Our DFT code, PBEsol+U relaxation (36 atoms, 24 k-points, spin-polarised, 9 steps): 2.0 min on 16 vCPUs (AMD EPYC).", "Our DFT code, PBEsol+U single point with band energies, 4 runs (36 atoms, 90 k-points, spin-polarised): from 36 s (bands at 15 k-points) to 49 s (bands at 57 k-points) on 16 vCPUs (AMD EPYC), summing to 3.0 min.", "Our DFT code, PBEsol+U DFPT permittivity and Born charges with their ground state (36 atoms, 48 k-points, 192-point k-mesh for the field's response in a reduced basis, spin-polarised): 9.7 min on 32 vCPUs (AMD EPYC).", "phono3py and FourPhonon, phonon Boltzmann transport with three-phonon scattering and randomly sampled four-phonon processes, after a fit of force constants to given forces (18 atoms, 385 three-phonon q-points): 4.1 min on 16 vCPUs (AMD EPYC).", "Together these used 31 vCPU-hours."]}}